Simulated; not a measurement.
{"formula": "YF3", "space_group": "P6_3/mmc", "property": "electric field gradients and quadrupole couplings", "method": {"name": "r²SCAN", "program": "dft", "known_error": "In our tests on 74 crystals, 83 quadrupole couplings of various elements lay typically 10% from the measured ones, and within 25% four times in five, though small ones can be far off."}, "notes": ["The gradients are for atoms at rest. Vzz is the tensor's principal value of largest size. A site's number counts its element's sites in the structure's order.", "The remaining notes are on the crystal's structure and ground state.", "The gap of a halide in r²SCAN is typically 25 to 35% too narrow, by our tests."], "structure": {"cell": {"a": 3.921, "c": 6.934}, "sites": [["Y", "2c", "1/3", "2/3", 0.25], ["F", "2b", 0, 0, 0.25], ["F", "4f", "1/3", "2/3", 0.5772]], "relaxed_in": "r²SCAN", "starting_structure": "a calculated one from the Open Quantum Materials Database"}, "values": {"sites": {"Y": {"Vzz_1e21_V_per_m2": -3.2, "asymmetry": 0.0}, "F1": {"Vzz_1e21_V_per_m2": -3.5, "asymmetry": 0.0, "Vzz_axis": "along c"}, "F2": {"Vzz_1e21_V_per_m2": 1.21, "asymmetry": 0.0, "Vzz_axis": "along c (along its bonds to F and Y)"}}}, "ground_state": {"method": "r²SCAN", "program": "dft", "energy_above_hull_meV_per_atom": 67, "magnetic_order": "none"}, "notes_on_the_results": {"notes": ["By Löwdin's projections, F1's p orbital along the axis of Vzz holds 1.91 electrons, and the two across it 1.85 each on average; F2's p orbital along the axis of Vzz holds 1.86 electrons, and the two across it 1.89 each on average. These counts move charge from anions to cations, so they compare only between sites with like neighbours, and to about 0.03 electron. In our tests an imbalance of under 0.2 electron followed the gradient poorly.", "The remaining notes are on the crystal's structure and ground state.", "The crystal lies 67 meV per atom above another structure of this formula, a measured one (COD 4124705) in space group Pnma."]}, "run_times": {"this_property": ["r²SCAN single point with electric field gradients (8 atoms, 600 k-points): 5 s on 4 vCPUs (AMD EPYC).", "r²SCAN single point (8 atoms, 600 k-points): 6 s on 4 vCPUs (AMD EPYC).", "Together these used 44 vCPU-seconds."]}}